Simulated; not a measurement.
{"formula": "UOIBr", "space_group": "Pc", "property": "band gap", "method": {"name": "HSE06, without phonons or spin–orbit coupling", "program": "dft", "known_error": "We have no test on such magnets, and in our tests on four magnetic dioxides of actinides HSE06 missed the measured gap by 0.3 eV on average."}, "notes": ["Spin–orbit coupling, which is left out, splits a partly filled f shell, and may change this gap markedly.", "The remaining notes are on the crystal's structure and ground state.", "A partly filled 5f shell has several states in r²SCAN, and a calculation can end in one that is up to 0.1 eV per atom above the lowest, with another gap and another ranking of the magnetic orders. An order of the 5f electrons can distort a crystal far more here than it really does: in our tests it strained a cubic one by 3.5%.", "The ground state's moments on uranium are the spins alone, without the orbital moments that spin–orbit coupling brings. The real moments on uranium, and their order, may be quite different, or they may vanish.", "r²SCAN puts the filled 5f levels of uranium too high and the empty ones too low, so the real gap may be much wider than r²SCAN's, as it was by 1.5 to 2 eV in our tests of three dioxides.", "r²SCAN+rVV10 can choose the wrong magnetic order, or give one to a crystal that really has none."], "structure": {"cell": {"a": 7.994, "b": 3.891, "c": 6.926, "beta": 106.53}, "sites": [["U", "2a", 0, 0.233, 0], ["O", "2a", 0.0005, 0.2396, 0.6414], ["I", "2a", 0.304, 0.2575, 0.4139], ["Br", "2a", 0.7311, 0.2618, 0.2272]], "relaxed_in": "r²SCAN+rVV10", "starting_structure": "a calculated one from the Alexandria database"}, "values": {"band_gap_eV": 1.83, "gap_type": "direct", "valence_top_at": "Γ", "conduction_bottom_at": "Γ", "least_direct_gap_eV": 1.83, "band_gap_with_spin_orbit_eV": null}, "ground_state": {"method": "r²SCAN+rVV10", "program": "dft", "energy_above_hull_meV_per_atom": 0, "band_gap_eV": 0.48, "band_gap_with_spin_orbit_eV": 0.33, "magnetic_order": "ferromagnetic", "kind_of_order_is_decided_in_this_method": false}, "notes_on_the_results": {"notes": ["Both edges belong to the majority spin.", "HSE06 with spin–orbit coupling isn't set up here for magnets. The change that the coupling makes in r²SCAN+rVV10 would leave a gap of 1.69 eV, but what it does to this partly filled shell there needn't hold in HSE06.", "The remaining notes are on the crystal's structure and ground state.", "The crystal's relaxation began in space group R3m with 4 atoms in the primitive cell, and didn't keep that symmetry."]}, "run_times": {"this_property": ["HSE06 single point with band energies, 2 runs (8 atoms, 48 k-points, bands at 4 k-points, spin-polarised): 4.8 to 11 min each on 16 vCPUs.", "PBEsol+U single point, 2 runs (8 atoms, 12 k-points, spin-polarised): 19 s to 1.8 min each on 4 vCPUs (Intel Xeon).", "PBEsol+U search for the lowest filling of the orbitals (8 atoms, 12 k-points, spin-polarised, light settings): 3.8 min on 4 vCPUs (Intel Xeon).", "Together these used 4.5 vCPU-hours."]}}